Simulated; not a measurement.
{"formula": "Yb", "space_group": "Fm-3m", "property": "relaxed structure and ground state", "method": {"name": "BLYP", "program": "dft", "in_general": "The crystal is relaxed with density functional theory in a plane-wave PAW code, using BLYP, a GGA functional, with spin. DFT starts from a learned potential's guess (PET-MAD or PET-OMat) where that lies near the starting structure, and from the starting structure too where the guess goes far. A few collinear magnetic orders are tried wherever a moment survives, and the relaxation keeps the starting symmetry unless such an order lowers it. All this is at 0 K, for perfectly ordered crystals, without zero-point energy, spin–orbit coupling, a Hubbard U or long-range dispersion forces."}, "notes": ["Yb's 4f electrons are in the valence. Functionals often place such levels poorly, and we haven't tested BLYP on them."], "structure": {"cell": {"a": 5.303}, "sites": [["Yb", "4a", 0, 0, 0]], "relaxed_in": "BLYP", "starting_structure": "a measured one from the Crystallography Open Database", "before_relaxation": {"space_group": "Fm-3m", "cell": {"a": 5.486}, "sites": [["Yb", "4a", 0, 0, 0]]}}, "values": {"volume_Å3_per_atom": 37.28, "density_g_per_cm3": 7.71, "formation_energy_eV_per_atom": 0.0, "band_gap_eV": 0.0, "magnetic_order": "none"}, "measured": ["Measured at an unlisted temperature: a = 5.486 Å (Spedding et al., Acta Crystallographica, 1956; COD 9010997). The relaxed volume is 9.7% smaller."], "notes_on_the_results": {"notes": ["Relaxed Yb: space group Fm-3m, 1 atom in the primitive cell, 37.28 Å³ per atom, 7.71 g/cm³", "Neighbours: Yb has 12 Yb at 3.75 Å [cuboctahedron].", "Formation energy: 0.000 eV per atom, from fcc Yb (space group Fm-3m).", "Magnetism: no moments. No lower state came from starting with parallel spins.", "Band gap (BLYP): none, or under 0.05 eV, as the valence and conduction bands touch or nearly do. They are at most 0.01 eV apart, and the search goes no further. The density of states at the Fermi level, averaged over about 0.1 eV, is 0.70 per eV per atom."]}, "run_times": {"this_calculation": ["BLYP single point, 3 runs (1 atom): from 2 s (6×6×6 k-mesh, spin-polarised) to 3 s (11×11×11 k-mesh, spin-polarised, light settings) on 4 vCPUs (AMD EPYC), summing to 7 s.", "BLYP relaxation, 3 runs (1 atom): from 4 s (7×7×7 k-mesh, 8 steps) to 6 s (18×18×18 k-mesh, 2 steps) on 4 vCPUs (AMD EPYC), summing to 15 s.", "BLYP single point with band energies (1 atom, 11×11×11 k-mesh, bands at 182 k-points): 2 s on 4 vCPUs (AMD EPYC).", "Together these used 96 vCPU-seconds."]}}